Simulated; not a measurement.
{"formula": "Sr2IrZn3Sn4", "space_group": "P-4m2", "property": "Mössbauer parameters", "of": {"nucleus": "193Ir"}, "method": {"name": "r²SCAN", "program": "dft", "known_error": "These runs use's own PAW data, which differ from the ground state's."}, "notes": ["Spin–orbit coupling is left out, which can move the gradients at and beside Ir and Sn. In our tests it moved some heavy elements' by next to nothing, and Bi's in Bi₂Se₃ by over half."], "structure": {"cell": {"a": 4.616, "c": 11.133}, "sites": [["Sr", "2g", 0, 0.5, 0.2374], ["Ir", "1a", 0, 0, 0], ["Zn", "1b", 0.5, 0.5, 0], ["Zn", "2g", 0, 0.5, 0.6395], ["Sn", "1c", 0.5, 0.5, 0.5], ["Sn", "1d", 0, 0, 0.5], ["Sn", "2g", 0, 0.5, 0.8773]], "relaxed_in": "r²SCAN", "starting_structure": "a calculated one from the Alexandria database"}, "values": {"sites": {"Ir": {"isomer_shift_mm_per_s": -0.69, "quadrupole_splitting_mm_per_s": -0.82, "Vzz_1e21_V_per_m2": -5.29, "asymmetry": 0, "Vzz_axis": "along c"}}}, "ground_state": {"method": "r²SCAN", "program": "dft", "energy_above_hull_meV_per_atom": 110, "magnetic_order": "none"}, "notes_on_the_results": {"notes": ["The parameters are for atoms at rest. Velocities are for the γ ray of 73 keV. The splitting has the sign of eQVzz, for the ground level's tabulated quadrupole moment Q of +751 mb (Stone, IAEA, INDC(NDS)-0833, 2021).", "At Ir, a coarser mesh of k-points changes the quadrupole splitting by 0.05 mm/s.", "By Löwdin's projections in the DFT code, Ir's d orbitals hold 8.31 electrons, and dxy + dx²−y² − (dxz + dyz)/2 − dz² is +0.02, with z along the axis of Vzz. These counts move charge from anions to cations, so they compare only between sites with like neighbours, and to about 0.03 electron. A positive imbalance makes Vzz more positive, but uneven p orbitals, which aren't counted, often outweigh it.", "The isomer shift is against Ir metal, from the density at the nucleus by a straight line that is fitted to the measured shifts of 7 sites. So few sites make the known error itself unsure, and five of them are complex ions, which we calculated in salts of our own choice."]}, "run_times": {"this_property": ["r²SCAN single point with electric field gradients (10 atoms, 1,620 k-points): 2.6 min on 4 vCPUs (Intel Xeon).", "r²SCAN single point with electric field gradients on a coarser k-mesh as a check (10 atoms, 784 k-points): 96 s on 4 vCPUs (Intel Xeon).", "r²SCAN single point (10 atoms, 384 k-points): 53 s on 4 vCPUs (Intel Xeon).", "Together these used 20 vCPU-minutes."]}}